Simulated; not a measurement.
{"property": "energy of a planar fault", "host": "Au", "host_structure": "fcc", "fault": "coherent twin boundary on (1 1 1)", "series": ["The coherent twin boundary on (1 1 1) in fcc crystals", "Planar faults in fcc Au"], "definition": "The energy is the excess over the perfect crystal, for each unit of the fault's area.", "method": "r²SCAN, with plane waves and PAW, in a periodic cell of 14 atoms with no vacuum, and two boundaries in its 33 Å. The stacking defines the structure, so none was searched for. The atoms and the cell relaxed along the normal, keeping the threefold symmetry. The plane waves faded out smoothly about a cutoff of 420 eV, with Gaussian smearing of 0.2 eV, and energies are taken to zero width. It was relaxed on 21×21×2 k-points, and its energy is on 38×38×4. The DFT code's search for lower electronic states ran on each final structure, on the coarser mesh, and included magnetic ones. PBEsol, RPBE and LDA repeated it as single points on r²SCAN's structures, at 330, 330 and 330 eV. The structures were scaled by 0.990 for PBEsol, 1.018 for RPBE and 0.981 for LDA, which brings the pure host to that functional's own volume. There is no spin–orbit coupling, and no vibration or temperature. Neighbours are listed out to 3.56 Å, or to 1.22 times the nearest one's distance if that is more.", "known_errors": "Against measured intrinsic faults in eight fcc metals, three of them from compilations, the median error was 7% (11 mJ/m²) in r²SCAN, 9% in PBEsol and 21% in RPBE. Other stackings weren't checked, nor any hcp metal but Co. Cells half as long again moved 14 faults' energies by 1.2 mJ/m² (0.5%) on average, and at most by 9 (2.5%). A metal's expansion is an estimate, corrected by the finer mesh's stress and a guessed stiffness, and can differ by 0.05 Å from its relaxed structure's.", "fault_energy_mJ_per_m2": {"r2SCAN": 15.0, "PBEsol": 15.4, "RPBE": 12.3, "LDA": 15.5}, "agreement": "The methods agree on the sign. They span 3.2, or 22% of their mean size.", "at_the_fault_r2SCAN": {"energy_for_each_cell_of_the_plane_meV": 6.9, "area_of_that_cell_ang2": 7.37, "on_the_coarser_mesh_mJ_per_m2": 12.9, "expansion_along_the_normal_ang": 0.02, "before_relaxing_mJ_per_m2": 17.3, "layers_by_cubic_or_hexagonal_stacking": "ccchcccccchccc", "nearest_inequivalent_atoms": [{"element": "Au", "height_ang": -4.78, "stacking": "cubic", "neighbours_ang": "12 Au at 2.917", "bader_charge_e": 0.0}, {"element": "Au", "height_ang": -2.39, "stacking": "cubic", "neighbours_ang": "9 Au at 2.916, 3 Au at 2.927", "bader_charge_e": 0.0}, {"element": "Au", "height_ang": 0.0, "stacking": "hexagonal", "neighbours_ang": "6 Au at 2.916, 6 Au at 2.927", "bader_charge_e": 0.0}]}, "perfect_crystal_r2SCAN": {"space_group": "Fm-3m (225)", "unstrained_cell_to_which_the_indices_refer": {"a_ang": 4.124, "b_ang": 4.124, "c_ang": 4.124, "alpha": 90.0, "beta": 90.0, "gamma": 90.0}, "bulk_modulus_at_fixed_shape_and_sites_GPa": 154, "atoms": [{"element": "Au", "neighbours_ang": "12 Au at 2.916", "bader_charge_e": 0.0}]}, "structure_r2SCAN": {"space_group": "P6_3/mmc (194)", "cell_ang": [[2.916, 0.0, 0.0], [1.458, 2.526, 0.0], [0.0, 0.0, 33.4]], "atoms_ang": ["Au 0.000 0.000 -0.031", "Au 2.916 1.684 2.352", "Au 1.458 0.842 4.735", "Au 0.000 0.000 7.128", "Au 1.458 0.842 9.522", "Au 2.916 1.684 11.904", "Au 0.000 0.000 14.287", "Au 1.458 0.842 16.670", "Au 2.916 1.684 19.052", "Au 0.000 0.000 21.435", "Au 1.458 0.842 23.828", "Au 0.000 0.000 26.222", "Au 2.916 1.684 28.604", "Au 1.458 0.842 30.987"]}, "run_times": ["r²SCAN relaxation of the perfect crystal, in the DFT code (1 atoms): 12 s on 8 vCPUs (AMD EPYC).", "r²SCAN relaxation of a fault, with single points of it and of the perfect crystal, in the DFT code, in which at least one calculation stopped for want of memory (14 atoms): 429 s on 16 vCPUs (AMD EPYC).", "PBEsol search for the perfect crystal's volume, in the DFT code (1 atoms): 5 s on 8 vCPUs (AMD EPYC).", "PBEsol single points on r²SCAN's structures, in the DFT code (14 atoms): 739 s on 16 vCPUs (Intel Xeon).", "RPBE search for the perfect crystal's volume, in the DFT code (1 atoms): 5 s on 8 vCPUs (AMD EPYC).", "RPBE single points on r²SCAN's structures, in the DFT code (14 atoms): 93 s on 16 vCPUs (AMD EPYC).", "LDA search for the perfect crystal's volume, in the DFT code (1 atoms): 4 s on 8 vCPUs (AMD EPYC).", "LDA single points on r²SCAN's structures, in the DFT code (14 atoms): 93 s on 16 vCPUs (AMD EPYC)."]}